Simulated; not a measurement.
{"step": "TaI* + H* → Ta* + HI*", "face": "TaSi₂(10-12)", "about": "Part of a network of reactions for the thermal atomic layer deposition of TaSi2 on itself. The slab was cut from the crystal at rev-vdW-DF2's lattice (a = 4.800, c = 6.586 Å), and is 7.6 Å thick, with its lowest 52% of atoms held and Si outermost. In rev-vdW-DF2 it had the lowest surface energy of 24 endings of 6 low-index faces that aren't polar, each in its smallest cell, at chemical potentials midway between those of the film's equilibria with its two neighbouring solids. In rev-vdW-DF2's tests of this slab with Cl, CO and an adatom, a finer k-mesh than the energies' moved an energy of adsorption by up to 0.009 eV (0.6%), a wider cell (where the site was the same) by 0.01 eV (0.7%), and more held layers by 0.06 eV (3.8%), where the percentages are of those energies' mean size.", "method": "Plane-wave PAW DFT in our DFT code. rev-vdW-DF2 made the structures and vibrations, from starts that learned potentials proposed, and r²SCAN+rVV10, optB88-vdW and RPBE are single points on those structures. optB88-vdW is close kin to rev-vdW-DF2, so their agreement shows little, and RPBE has no dispersion, so it binds large fragments too weakly. A star marks what is adsorbed. Each fragment is alone in its cell on a clean face, where a film that grows is crowded and rough. Energies are electronic, with no zero-point energy unless they say so. The slab is Ta27Si60, with its lowest 45 atoms held, in a cell of 1.53 nm² by 25 Å, with a dipole correction. Its k-mesh is 2×2 shifted for structures and 3×3 shifted for energies, which are extrapolated from a Gaussian smearing of 0.2 eV. Each energy had a search for lower electronic states. rev-vdW-DF2's also tested for a magnet, and the other methods have spin only where it found one. Wavenumbers are with the slab held still, so by the reduced mass the stretch of a bond to one of its atoms is too low, by up to about half where that atom is much the lighter. Reactants and products are each at their lowest found, and apart, from runs that aren't among those timed here. Atoms count as bonded within 1.22 times the sum of their covalent radii plus 0.1 Å, and hollows of different stacking aren't told apart.", "search": "The learned potential PET-MAD began 18 scans and 40 guesses with the bonds half made, and refined the lowest, which it also tried at 24 other places. Another learned potential climbed from 32 copies of the lowest tops. DFT tried 5 of the lowest paths, and a lower one may exist. Moves between sites and conformers are taken to be faster than the step. One calculator jumped between all these structures, which is the likely cause of any warning on its trajectory's energy.", "known_errors": ["Against 15 barriers of small molecules on Ru, Rh, Ir and NiAl, derived from measurements (three are those of functionals that match molecular beams, one of them RPBE), the mean absolute error was 0.41 eV (46% of the mean size) in rev-vdW-DF2, 0.50 (55%) in r²SCAN+rVV10, 0.35 (39%) in optB88-vdW and 0.16 (18%) in RPBE. On average rev-vdW-DF2 put the 7 from the gas 0.56 eV (77%) too low, the 5 splittings on the surface 0.29 eV (31%) too low and the 3 recombinations 0.28 eV (22%) too high. In rev-vdW-DF2, 29 differences between them of over 0.2 eV (0.87 on average) were 58% off, and 86% had the right sign. So rev-vdW-DF2 missed our pass mark (0.2 eV and 25%, with differences under 50% off and 85% right in sign). RPBE met it. Trends between faces are barely tested. No measured case had a halogen, a precursor or a large ligand, or was on Mo or a silicide.", "In all 26 whole reactions that were checked against tabulated enthalpies (of metal halides, carbonyls and RuO₄), all four methods put the way from the gaseous precursor to the film too far uphill, by a mean 1.6 to 1.9 eV a molecule (47% to 57% of the mean size). Their spread doesn't show this error, and how it's shared among the steps is unknown.", "A random 162 steps were searched again on PET-MAD alone, about three times as hard and from another seed. In rev-vdW-DF2 its top was over 0.1 eV lower (about 14% of a typical barrier) in 24, and that much higher in 11. Only 10 of the lower ones were converged saddles that lead to the products, and those were at most 0.5 eV lower.", "As a test of the program alone, VASP made r²SCAN+rVV10 single points on the same structures for 1099 steps of smaller fragments without spin. Its barriers differed from our DFT code's by a mean 0.004 eV (0.6% of their mean size), and by at most 0.03."], "outcome": "The top is a saddle that was converged on DFT's forces, with a negative curvature along its mode. DFT relaxations from its two sides gave the structures before and after it. Those could stop at 0.05 eV/Å, so either may be a shelf and no true minimum.", "top_above_the_reactants_eV": {"rev-vdW-DF2": 2.7, "r²SCAN+rVV10": 2.98, "optB88-vdW": 2.69, "RPBE": 2.62, "range": "0.36 eV, 13% of their mean size (0.29 eV without RPBE)"}, "reaction_energy_eV": {"rev-vdW-DF2": 2.66, "r²SCAN+rVV10": 2.94, "optB88-vdW": 2.64, "RPBE": 2.62, "range": "0.32 eV, 12% of their mean size (0.30 eV without RPBE)", "signs": "agree"}, "rates": {"about": "By transition-state theory, at kT/h over the highest in free energy of the top and the two sides, with no tunnelling, diffusion or count of equivalent paths. Where two fragments meet, a constant is per site, and is to be multiplied by both coverages. The adsorbate's atoms vibrate harmonically on a rigid slab, with imaginary modes and those under 50 cm⁻¹ raised to that, which understates the entropy of what is loosely bound.", "°C": [200, 300, 400], "forward": {"rev-vdW-DF2_zero_point_change_to_the_top_eV": -0.05, "rev-vdW-DF2_prefactor_over_the_top_at_300_°C_per_s": "1.3e+13", "log10_rate_constant_per_s": {"rev-vdW-DF2": [-15.2, -10.2, -6.7], "r²SCAN+rVV10": [-18.1, -12.6, -8.7], "optB88-vdW": [-15.1, -10.1, -6.6], "RPBE": [-14.3, -9.5, -6.1], "range": [3.8, 3.1, 2.6], "range_without_RPBE": [3.0, 2.5, 2.1]}}, "backward": {"rev-vdW-DF2_zero_point_change_to_the_top_eV": 0.01, "rev-vdW-DF2_prefactor_over_the_top_at_300_°C_per_s": "2.8e+12", "log10_rate_constant_per_s": {"rev-vdW-DF2": [11.9, 12.0, 12.1], "r²SCAN+rVV10": [12.0, 12.1, 12.2], "optB88-vdW": [11.8, 11.9, 12.0], "RPBE": [12.3, 12.4, 12.4], "range": [0.5, 0.5, 0.4], "range_without_RPBE": [0.2, 0.2, 0.2]}}}, "in_rev-vdW-DF2": {"apart": {"TaI*": "Ta to 5 Si and 2 Ta", "H*": "H to 1 Si and 1 Ta", "Ta*": "Ta to 5 Si and 2 Ta", "HI*": "no bond to the slab"}, "along_the_path": {"before": {"eV_against_the_top_on_the_structures_mesh": -2.65, "parting_Ta1–I2_Å": 2.66, "forming_I2–H3_Å": 3.34, "bonded": "Ta to 5 Si and 2 Ta; H to 1 Ta"}, "top": {"eV_against_the_top_on_the_structures_mesh": 0.0, "parting_Ta1–I2_Å": 4.62, "forming_I2–H3_Å": 1.67, "bonded": "Ta to 5 Si and 2 Ta"}, "after": {"eV_against_the_top_on_the_structures_mesh": -0.02, "parting_Ta1–I2_Å": 5.42, "forming_I2–H3_Å": 1.67, "bonded": "Ta to 5 Si and 2 Ta"}}, "at_the_top": {"bonds_to_the_slab_Å": {"Ta1–Si(s)": [2.45, 2.52, 2.62, 2.65, 2.7], "Ta1–Ta(s)": [3.02, 3.14]}, "own_bonds_Å": {"I2–H3": 1.67}, "bader_charge_e": 0.55, "bader_charges_e": {"Ta1": 0.62, "I2": -0.03, "H3": -0.04}, "work_function_eV": {"clean": 4.94, "with_it": 4.67}, "d_band_centre_of_the_bonded_atoms_when_clean_eV": 0.62, "largest_move_of_a_slab_atom_Å": 0.3, "wavenumbers_cm-1": "12i 14 31 88 136 158 179 287 1804", "structure_Å": "Ta1 0.00 0.00 0.75; I2 2.53 2.84 3.38; H3 2.04 3.63 1.99; Si(s) -0.15 0.13 -1.69; Ta(s) 0.61 2.67 -0.78; Ta(s) -2.53 -0.77 -0.72; Si(s) 1.69 -1.41 -0.68; Si(s) 2.37 0.93 0.00; Si(s) -0.71 -2.50 0.02; Si(s) -1.79 1.67 0.14"}}, "run_times": ["a search for a fragment's poses with the learned potential PET-MAD (89 atoms): 308 s on 16 vCPUs (AMD EPYC).", "a search for a step's saddles with the learned potential PET-MAD (90 atoms): 2,015 s on 16 vCPUs (AMD EPYC).", "rev-vdW-DF2 search for a saddle and its ends in our DFT code, with the learned potential PET-MAD choosing the steps, 2 runs (90 atoms): 1,124 to 6,687 s each on 16 vCPUs (AMD EPYC).", "rev-vdW-DF2 relaxation of a slab in our DFT code (87 atoms): 36 s on 16 vCPUs (AMD EPYC).", "rev-vdW-DF2 single point on a slab in our DFT code, with a search for lower electronic states, 3 runs (87 to 90 atoms): 24 to 345 s each on 16 vCPUs (AMD EPYC).", "r²SCAN+rVV10 single point on a slab in our DFT code, with a search for lower electronic states, 2 runs (87 to 90 atoms): 135 to 177 s each on 16 vCPUs (AMD EPYC).", "optB88-vdW single point on a slab in our DFT code, with a search for lower electronic states, 2 runs (87 to 90 atoms): 43 to 65 s each on 16 vCPUs (AMD EPYC).", "RPBE single point on a slab in our DFT code, with a search for lower electronic states, 2 runs (87 to 90 atoms): 48 to 95 s each on 16 vCPUs (AMD EPYC).", "searches for saddles and their ends with a learned potential, and not DFT (90 atoms): 47 s on one shared H100.", "rev-vdW-DF2 force constants of an adsorbate by finite differences in our DFT code (90 atoms): 462 s on 16 vCPUs (AMD EPYC)."]}